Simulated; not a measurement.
{"formula": "ScNiP2", "space_group": "P4/nmm", "property": "Bader charges", "method": {"name": "r²SCAN, with Bader's analysis of the density", "program": "our DFT code", "known_error": "In our tests on over 100 crystals, our DFT code's and VASP's mean charges of an element differed by 0.01 e in the median, and by about 0.3 e at most, in perchlorates, where our DFT code's match a calculation with all the electrons."}, "notes": ["Sites are numbered by element in the order of the structure's list, and are given only where an element's atoms differ by 0.05 e or more.", "A Bader charge is not an oxidation state: in a salt it's usually smaller, and in an alloy it also counts how the atoms share the space.", "Our own script averages the atoms' charges, and gives any maximum of the density on a bond between two like atoms of a non-metal or metalloid to those atoms.", "Electrons between the atoms, as in an electride, count as an atom's unless the density has a maximum there."], "caution": "The crystal's structure or ground state is in some doubt; see the notes after the results.", "structure": {"origin_choice": 2, "cell": {"a": 3.609, "c": 8.938}, "sites": [["Sc", "2c", 0.25, 0.25, 0.2706], ["Ni", "2a", 0.75, 0.25, 0], ["P", "2b", 0.75, 0.25, 0.5], ["P", "2c", 0.25, 0.25, 0.8523]], "relaxed_in": "r²SCAN", "starting_structure": "a calculated one from the Alexandria database"}, "values": {"mean_charges_e": {"Sc": 1.63, "Ni": 0.03, "P": -0.83}, "charges_of_unlike_sites_e": {"P1": -0.68, "P2": -0.98}, "mean_basin_volumes_Å3": {"Sc": 10.3, "Ni": 10.8, "P": 18.6}}, "ground_state": {"method": "r²SCAN", "program": "our DFT code", "energy_above_hull_meV_per_atom": 102, "magnetic_order": "antiferromagnetic", "kind_of_order_is_decided_in_this_method": false}, "notes_on_the_results": {"notes": ["The remaining notes are on the crystal's structure and ground state.", "The magnetic order is undecided, since the lowest states are too close to rank with confidence. DFT often gives a metal weak moments that the real one lacks, so this one's may not be real."]}, "run_times": {"this_property": ["Our DFT code, r²SCAN single point with Bader charges (16 atoms, 392 k-points, spin-polarised): 65 s on 16 vCPUs (AMD EPYC)."]}}